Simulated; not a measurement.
{"formula": "VZn2Al", "space_group": "P4/mmm", "property": "magnetic moments under pressure", "method": {"name": "r²SCAN, from cells of slightly less and more volume with the shape and atoms relaxed, at 0 K", "program": "dft", "known_error": "In our tests of r²SCAN on three strongly magnetic metals, the net moment's fall with pressure was within 12% of the measured one in two of them, but three times too small in YFe₂, and in 29 crystals whose d ln m/d ln V was 1 or more, another meta-GGA found no magnetic order in half, and typically differed by a factor of two in the rest."}, "caution": "The crystal's structure or ground state is in some doubt; see the notes after the results.", "structure": {"cell": {"a": 3.781, "c": 3.885}, "sites": [["V", "1a", 0, 0, 0], ["Zn", "2e", 0, 0.5, 0.5], ["Al", "1c", 0.5, 0.5, 0]], "relaxed_in": "r²SCAN", "starting_structure": "a calculated one from the Alexandria database"}, "values": {"log_moment_slope_with_log_volume": 8.79, "hydrostatic_bulk_modulus_GPa": 103}, "ground_state": {"method": "r²SCAN", "program": "dft", "energy_above_hull_meV_per_atom": 0, "magnetic_order": "antiferromagnetic"}, "notes_on_the_results": {"notes": ["With 2% less and more volume (steps of 0.02 in ln V), and the shape and atoms relaxed, in the same magnetic order, the pressure changes by +2.11 and −2.01 GPa, which is a bulk modulus of 103 GPa. Each 1% of volume changes a by 0.32% and c by 0.36%.", "The integral of the spin density's size, which is 0.37 μB per atom, changes by −20.61% when squeezed and by +14.55% when stretched, so d ln m/d ln V is 8.79.", "The remaining notes are on the crystal's structure and ground state.", "Only some starts reach its moments, and DFT often gives such a metal moments that the real one lacks, so this one's may not be real.", "In its magnetic order, a distortion strains the crystal by up to 0.5%, which is averaged out in the structure that is given."]}, "run_times": {"this_property": ["r²SCAN relaxation in a fixed cell, 7 runs (8 atoms, 800 k-points, spin-polarised, 1 step): 9 to 14 s each on 16 vCPUs (AMD EPYC), summing to 80 s."]}}